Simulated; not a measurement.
{"formula": "BaAl2Te4", "space_group": "I422", "property": "band gap", "method": {"name": "HSE06, without phonons or spin–orbit coupling, but for the values that name the coupling", "program": "dft", "known_error": "In our tests on 150 semiconductors to which it gave 1 to 4 eV, HSE06 missed the measured gap by 0.3 eV on average, and was up to about 1 eV too narrow in ionic ones."}, "notes": ["The change that spin–orbit coupling makes to the gap is from HSE06 made self-consistent with it.", "In our tests on 16 gaps under 4 eV, HSE06 with the coupling was 0.2 eV narrower than measured on average, and it can be 1 eV narrower in an ionic crystal.", "Coordinates of k are in the reciprocal axes of the conventional cell.", "The remaining notes are on the crystal's structure and ground state.", "The crystal lies 9 meV per atom above another structure of this formula, a measured one (COD 1536649) in space group P4/nbm."], "structure": {"cell": {"a": 8.564, "c": 6.699}, "sites": [["Ba", "2a", 0, 0, 0], ["Al", "4c", 0, 0.5, 0], ["Te", "8j", 0.1676, 0.6676, 0.25]], "relaxed_in": "r²SCAN+rVV10", "starting_structure": "a calculated one from the Materials Project"}, "values": {"band_gap_eV": 2.24, "gap_type": "indirect", "valence_top_at": "Γ", "conduction_bottom_at": "zone-boundary point k = (1, 0, 0)", "least_direct_gap_eV": 2.46, "least_direct_gap_at": "zone-boundary point k = (1, 0, 0)", "band_gap_with_spin_orbit_eV": 2.0, "least_direct_gap_with_spin_orbit_eV": 2.44}, "ground_state": {"method": "r²SCAN+rVV10", "program": "dft", "energy_above_hull_meV_per_atom": 9, "band_gap_eV": 1.92, "band_gap_with_spin_orbit_eV": 1.69, "magnetic_order": "none"}, "run_times": {"this_property": ["HSE06 single point with band energies, 2 runs (7 atoms): 8 s (3×3×3 k-mesh, bands at 1 k-point) and 17 s (45 k-points, bands at 5 k-points) on 16 vCPUs (AMD EPYC).", "HSE06+SOC single point with band energies (7 atoms, 3×3×3 k-mesh, bands at 1 k-point): 40 s on 16 vCPUs (AMD EPYC).", "Together these used 17 vCPU-minutes."]}}